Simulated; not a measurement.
{"formula": "Ba3In2WO9", "space_group": "Immm", "property": "infrared spectrum", "method": {"name": "r²SCAN, from the harmonic vibrations at Γ and the Born charges", "program": "dft", "known_error": "In our tests of r²SCAN on 200 measured infrared and Raman lines of 41 crystals, half of the frequencies were within 1.6% and nine in ten within 7%, soft ones worst, but no intensity was compared with a measurement."}, "notes": ["By symmetry, the optical modes are 14Ag + 7B1g + 10B2g + 11B3g, seen in Raman spectra alone; 15B1u + 12B2u + 13B3u, seen in infrared spectra alone; and 5Au, seen in neither.", "Only a few kinds of bond are examined in naming a mode's motion, so it may also stretch others.", "The lines are at their harmonic, transverse frequencies. Stability away from Γ wasn't calculated. Intensities are areas, averaged over directions and for a mole of the formula as it's written. A relative one has the largest as 100, and is null where symmetry forbids the line. Brackets give the direction of the field that is absorbed. Only the main shares of the kinetic energy are given.", "The values leave out spin–orbit coupling.", "The remaining notes are on the crystal's structure and ground state.", "The gap in r²SCAN is typically 20 to 30% too narrow, by our tests."], "caution": "Some of these results are doubtful; see the notes after them.", "values": {"infrared_active_lines": 40, "strongest_line_cm-1": 596, "its_intensity_km_per_mol": 1634, "total_intensity_km_per_mol": 15369, "highest_polar_longitudinal_frequency_cm-1": 823, "lines": [{"frequency_cm-1": 34, "symmetry": "B1g", "relative_intensity": null, "raman_active": true, "kinetic_energy": "O 99%"}, {"frequency_cm-1": 41, "symmetry": "B2g", "relative_intensity": null, "raman_active": true, "kinetic_energy": "O 99%"}, {"frequency_cm-1": 44, "symmetry": "B3g", "relative_intensity": null, "raman_active": true, "kinetic_energy": "O 97%"}, {"frequency_cm-1": 77, "symmetry": "B3g", "relative_intensity": null, "raman_active": true, "kinetic_energy": "Ba 94%"}, {"frequency_cm-1": 77, "symmetry": "B2u (∥ b)", "relative_intensity": 0, "raman_active": false, "kinetic_energy": "Ba 96%"}, {"frequency_cm-1": 80, "symmetry": "B2g", "relative_intensity": null, "raman_active": true, "kinetic_energy": "Ba 82%"}, {"frequency_cm-1": 82, "symmetry": "B3g", "relative_intensity": null, "raman_active": true, "kinetic_energy": "Ba 89%"}, {"frequency_cm-1": 82, "symmetry": "B3u (∥ a)", "relative_intensity": 5, "raman_active": false, "kinetic_energy": "Ba 80%"}, {"frequency_cm-1": 85, "symmetry": "B1g", "relative_intensity": null, "raman_active": true, "kinetic_energy": "Ba 99%"}, {"frequency_cm-1": 88, "symmetry": "B2u (∥ b)", "relative_intensity": 0, "raman_active": false, "kinetic_energy": "Ba 96%"}, {"frequency_cm-1": 92, "symmetry": "Au", "relative_intensity": null, "raman_active": false, "kinetic_energy": "Ba 100%"}, {"frequency_cm-1": 92, "symmetry": "Ag", "relative_intensity": null, "raman_active": true, "kinetic_energy": "Ba 78%, W 19%"}, {"frequency_cm-1": 95, "symmetry": "B1u (∥ c)", "relative_intensity": 0, "raman_active": false, "kinetic_energy": "Ba 66%, In 29%"}, {"frequency_cm-1": 97, "symmetry": "B1u (∥ c)", "relative_intensity": 6, "raman_active": false, "kinetic_energy": "Ba 87%"}, {"frequency_cm-1": 104, "symmetry": "B1g", "relative_intensity": null, "raman_active": true, "kinetic_energy": "Ba 98%"}, {"frequency_cm-1": 106, "symmetry": "B3g", "relative_intensity": null, "raman_active": true, "kinetic_energy": "Ba 98%"}, {"frequency_cm-1": 106, "symmetry": "B3u (∥ a)", "relative_intensity": 18, "raman_active": false, "kinetic_energy": "Ba 50%, W 18%, O 16%"}, {"frequency_cm-1": 106, "symmetry": "Ag", "relative_intensity": null, "raman_active": true, "kinetic_energy": "Ba 97%"}, {"frequency_cm-1": 108, "symmetry": "B2u (∥ b)", "relative_intensity": 22, "raman_active": false, "kinetic_energy": "Ba 54%, W 21%, O 15%"}, {"frequency_cm-1": 110, "symmetry": "B3g", "relative_intensity": null, "raman_active": true, "kinetic_energy": "W 41%, In 39%"}, {"frequency_cm-1": 110, "symmetry": "B1u (∥ c)", "relative_intensity": 28, "raman_active": false, "kinetic_energy": "Ba 57%, W 18%, O 17%"}, {"frequency_cm-1": 111, "symmetry": "Ag", "relative_intensity": null, "raman_active": true, "kinetic_energy": "Ba 85%"}, {"frequency_cm-1": 115, "symmetry": "B3u (∥ a)", "relative_intensity": 1, "raman_active": false, "kinetic_energy": "O 87%"}, {"frequency_cm-1": 118, "symmetry": "B2g", "relative_intensity": null, "raman_active": true, "kinetic_energy": "W 53%, O 34%"}, {"frequency_cm-1": 126, "symmetry": "B2u (∥ b)", "relative_intensity": 19, "raman_active": false, "kinetic_energy": "In 79%"}, {"frequency_cm-1": 133, "symmetry": "B3u (∥ a)", "relative_intensity": 20, "raman_active": false, "kinetic_energy": "In 60%, O 30%"}, {"frequency_cm-1": 143, "symmetry": "B2g", "relative_intensity": null, "raman_active": true, "kinetic_energy": "O 85%"}, {"frequency_cm-1": 144, "symmetry": "Ag", "relative_intensity": null, "raman_active": true, "kinetic_energy": "W 47%, Ba 27%, O 24%"}, {"frequency_cm-1": 158, "symmetry": "B3u (∥ a)", "relative_intensity": 17, "raman_active": false, "kinetic_energy": "In 51%, O 33%"}, {"frequency_cm-1": 162, "symmetry": "Au", "relative_intensity": null, "raman_active": false, "kinetic_energy": "O 100%"}, {"frequency_cm-1": 164, "symmetry": "B3g", "relative_intensity": null, "raman_active": true, "kinetic_energy": "In 43%, O 32%, W 22%"}, {"frequency_cm-1": 164, "symmetry": "B2u (∥ b)", "relative_intensity": 12, "raman_active": false, "kinetic_energy": "In 49%, O 35%"}, {"frequency_cm-1": 165, "symmetry": "B1g", "relative_intensity": null, "raman_active": true, "kinetic_energy": "O 99%"}, {"frequency_cm-1": 169, "symmetry": "B1u (∥ c)", "relative_intensity": 14, "raman_active": false, "kinetic_energy": "In 64%, Ba 28%"}, {"frequency_cm-1": 175, "symmetry": "B1u (∥ c)", "relative_intensity": 6, "raman_active": false, "kinetic_energy": "In 56%, W 18%"}, {"frequency_cm-1": 176, "symmetry": "B2u (∥ b)", "relative_intensity": 46, "raman_active": false, "kinetic_energy": "O 76%, In 23%"}, {"frequency_cm-1": 182, "symmetry": "B3u (∥ a)", "relative_intensity": 27, "raman_active": false, "kinetic_energy": "O 82%"}, {"frequency_cm-1": 187, "symmetry": "B2g", "relative_intensity": null, "raman_active": true, "kinetic_energy": "In 61%, O 33%"}, {"frequency_cm-1": 189, "symmetry": "Ag", "relative_intensity": null, "raman_active": true, "kinetic_energy": "In 69%, O 18%"}, {"frequency_cm-1": 207, "symmetry": "B3g", "relative_intensity": null, "raman_active": true, "kinetic_energy": "O 94%"}, {"frequency_cm-1": 208, "symmetry": "B3u (∥ a)", "relative_intensity": 58, "raman_active": false, "kinetic_energy": "O 73%, In 26%"}, {"frequency_cm-1": 211, "symmetry": "B1u (∥ c)", "relative_intensity": 52, "raman_active": false, "kinetic_energy": "O 65%, In 32%"}, {"frequency_cm-1": 217, "symmetry": "Au", "relative_intensity": null, "raman_active": false, "kinetic_energy": "O 100%"}, {"frequency_cm-1": 224, "symmetry": "B1u (∥ c)", "relative_intensity": 13, "raman_active": false, "kinetic_energy": "O 86%"}, {"frequency_cm-1": 230, "symmetry": "B3u (∥ a)", "relative_intensity": 0, "raman_active": false, "kinetic_energy": "O 67%, In 31%"}, {"frequency_cm-1": 241, "symmetry": "B2g", "relative_intensity": null, "raman_active": true, "kinetic_energy": "O 87%"}, {"frequency_cm-1": 242, "symmetry": "B1g", "relative_intensity": null, "raman_active": true, "kinetic_energy": "O 100%"}, {"frequency_cm-1": 245, "symmetry": "B3u (∥ a)", "relative_intensity": 3, "raman_active": false, "kinetic_energy": "In 49%, O 41%"}, {"frequency_cm-1": 248, "symmetry": "B2u (∥ b)", "relative_intensity": 8, "raman_active": false, "kinetic_energy": "In 66%, O 33%"}, {"frequency_cm-1": 252, "symmetry": "B1u (∥ c)", "relative_intensity": 48, "raman_active": false, "kinetic_energy": "In 48%, O 30%, W 20%"}, {"frequency_cm-1": 253, "symmetry": "Au", "relative_intensity": null, "raman_active": false, "kinetic_energy": "O 100%"}, {"frequency_cm-1": 254, "symmetry": "B2u (∥ b)", "relative_intensity": 76, "raman_active": false, "kinetic_energy": "O 52%, In 27%, W 21%"}, {"frequency_cm-1": 266, "symmetry": "B3g", "relative_intensity": null, "raman_active": true, "kinetic_energy": "O 86%"}, {"frequency_cm-1": 275, "symmetry": "Ag", "relative_intensity": null, "raman_active": true, "kinetic_energy": "O 88%"}, {"frequency_cm-1": 278, "symmetry": "B1u (∥ c)", "relative_intensity": 12, "raman_active": false, "kinetic_energy": "O 91%"}, {"frequency_cm-1": 285, "symmetry": "B1g", "relative_intensity": null, "raman_active": true, "kinetic_energy": "O 100%"}, {"frequency_cm-1": 298, "symmetry": "B3u (∥ a)", "relative_intensity": 49, "raman_active": false, "kinetic_energy": "O 59%, W 35%"}, {"frequency_cm-1": 310, "symmetry": "Ag", "relative_intensity": null, "raman_active": true, "kinetic_energy": "O 88%"}, {"frequency_cm-1": 329, "symmetry": "B2g", "relative_intensity": null, "raman_active": true, "kinetic_energy": "O 65%, W 25%"}, {"frequency_cm-1": 335, "symmetry": "B2u (∥ b)", "relative_intensity": 12, "raman_active": false, "kinetic_energy": "O 78%, W 16%"}, {"frequency_cm-1": 347, "symmetry": "B1u (∥ c)", "relative_intensity": 11, "raman_active": false, "kinetic_energy": "O 81%"}, {"frequency_cm-1": 385, "symmetry": "Ag", "relative_intensity": null, "raman_active": true, "kinetic_energy": "O 92%"}, {"frequency_cm-1": 391, "symmetry": "Au", "relative_intensity": null, "raman_active": false, "kinetic_energy": "O 100%"}, {"frequency_cm-1": 391, "symmetry": "B3g", "relative_intensity": null, "raman_active": true, "kinetic_energy": "O 91%"}, {"frequency_cm-1": 410, "symmetry": "B1g", "relative_intensity": null, "raman_active": true, "kinetic_energy": "O 100%"}, {"frequency_cm-1": 419, "symmetry": "Ag", "relative_intensity": null, "raman_active": true, "kinetic_energy": "O 96%"}, {"frequency_cm-1": 419, "symmetry": "B3g", "relative_intensity": null, "raman_active": true, "kinetic_energy": "O 94%"}, {"frequency_cm-1": 421, "symmetry": "B2u (∥ b)", "relative_intensity": 0, "raman_active": false, "kinetic_energy": "O 95%"}, {"frequency_cm-1": 428, "symmetry": "B1u (∥ c)", "relative_intensity": 0, "raman_active": false, "kinetic_energy": "O 98%"}, {"frequency_cm-1": 493, "symmetry": "B2g", "relative_intensity": null, "raman_active": true, "kinetic_energy": "O 97%", "motion": "stretches In–O"}, {"frequency_cm-1": 534, "symmetry": "B3u (∥ a)", "relative_intensity": 13, "raman_active": false, "kinetic_energy": "O 97%", "motion": "stretches In–O"}, {"frequency_cm-1": 537, "symmetry": "Ag", "relative_intensity": null, "raman_active": true, "kinetic_energy": "O 98%", "motion": "stretches In–O"}, {"frequency_cm-1": 554, "symmetry": "B2g", "relative_intensity": null, "raman_active": true, "kinetic_energy": "O 97%", "motion": "stretches In–O and W–O"}, {"frequency_cm-1": 557, "symmetry": "Ag", "relative_intensity": null, "raman_active": true, "kinetic_energy": "O 100%", "motion": "stretches W–O and In–O"}, {"frequency_cm-1": 573, "symmetry": "B3g", "relative_intensity": null, "raman_active": true, "kinetic_energy": "O 94%", "motion": "stretches W–O and In–O"}, {"frequency_cm-1": 575, "symmetry": "B2u (∥ b)", "relative_intensity": 92, "raman_active": false, "kinetic_energy": "O 96%", "motion": "stretches W–O and In–O"}, {"frequency_cm-1": 584, "symmetry": "B1u (∥ c)", "relative_intensity": 81, "raman_active": false, "kinetic_energy": "O 97%", "motion": "stretches W–O and In–O"}, {"frequency_cm-1": 593, "symmetry": "B2g", "relative_intensity": null, "raman_active": true, "kinetic_energy": "O 99%", "motion": "stretches In–O and W–O"}, {"frequency_cm-1": 596, "symmetry": "B3u (∥ a)", "relative_intensity": 100, "raman_active": false, "kinetic_energy": "O 96%", "motion": "stretches In–O"}, {"frequency_cm-1": 606, "symmetry": "B1u (∥ c)", "relative_intensity": 40, "raman_active": false, "kinetic_energy": "O 97%", "motion": "stretches In–O"}, {"frequency_cm-1": 613, "symmetry": "B3u (∥ a)", "relative_intensity": 4, "raman_active": false, "kinetic_energy": "O 98%", "motion": "stretches In–O"}, {"frequency_cm-1": 668, "symmetry": "B2u (∥ b)", "relative_intensity": 25, "raman_active": false, "kinetic_energy": "O 91%", "motion": "stretches In–O"}, {"frequency_cm-1": 715, "symmetry": "Ag", "relative_intensity": null, "raman_active": true, "kinetic_energy": "O 98%", "motion": "stretches In–O"}, {"frequency_cm-1": 725, "symmetry": "B1u (∥ c)", "relative_intensity": 0, "raman_active": false, "kinetic_energy": "O 98%", "motion": "stretches In–O"}, {"frequency_cm-1": 732, "symmetry": "Ag", "relative_intensity": null, "raman_active": true, "kinetic_energy": "O 97%", "motion": "stretches In–O"}, {"frequency_cm-1": 822, "symmetry": "B1u (∥ c)", "relative_intensity": 0, "raman_active": false, "kinetic_energy": "O 100%", "motion": "stretches W–O and In–O"}, {"frequency_cm-1": 833, "symmetry": "Ag", "relative_intensity": null, "raman_active": true, "kinetic_energy": "O 100%", "motion": "stretches W–O and In–O"}]}, "structure": {"cell": {"a": 5.891, "b": 8.334, "c": 17.685}, "sites": [["Ba", "4g", 0, 0.234, 0], ["Ba", "8l", 0, 0.2586, 0.3383], ["In", "2b", 0, 0.5, 0.5], ["In", "2c", 0.5, 0.5, 0], ["In", "4i", 0, 0, 0.1701], ["W", "4j", 0.5, 0, 0.3332], ["O", "4h", 0, 0.2424, 0.5], ["O", "8l", 0, 0.2694, 0.1714], ["O", "8m", 0.2495, 0, 0.0872], ["O", "8m", 0.2636, 0, 0.2563], ["O", "8m", 0.2713, 0, 0.4095]], "relaxed_in": "r²SCAN", "starting_structure": "a calculated one from the Materials Project"}, "ground_state": {"method": "r²SCAN", "program": "dft", "energy_above_hull_meV_per_atom": 0, "magnetic_order": "none"}, "notes_on_the_results": {"notes": ["The second strongest line, at 575 cm⁻¹, is 92% as strong as the strongest, so a small error could make them change places.", "The Born charges, as means over directions and each element's atoms, are 2.76 for Ba, 3.86 for In, 7.47 for W and −2.61 for O. A line's dipole needn't follow from the mean Born charges, since their principal values run from −4.63 to −1.70 for O.", "The remaining notes are on the crystal's structure and ground state.", "Learned potentials relaxed some other structures of this formula and put them higher, and DFT didn't calculate them, so one may still be lower."]}, "run_times": {"this_property": ["r²SCAN DFPT Γ-point phonons, permittivity and Born charges with their ground state (30 atoms, 48 k-points, further k-points of its own for the field's response): 2.9 min on 16 vCPUs (Intel Xeon)."]}}